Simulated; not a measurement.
{"property": "core-level binding energies and their shifts (XPS)", "surface": "α-cristobalite SiO₂(101) with 4.9 F per nm²", "species": "ZrCp(NMe2)3 ((cyclopentadienyl)tris(dimethylamido)zirconium), after a reaction on the surface. It is split into C9H17FN2Zr (with F from the slab, with no bond to the surface) and C2H6N (bonded to the surface's Si). Within the adsorbate 1 Zr–N bond opened. Within the slab 1 Si–F bond opened.", "structure_from": "r²SCAN+rVV10 in our DFT code relaxed it, after a search with a learned potential. That search was for the whole adsorbate and met this product on the way, so other products may lie lower, and the barrier to it wasn't calculated. In that functional it lies at -1.40 eV from the clean slab and the free adsorbate.", "series": ["Core levels of the products of the adsorption of compounds of Zr on α-cristobalite SiO₂(101) with 4.9 F per nm², changing the ligands", "Core levels of the products of the adsorption of ZrCp(NMe2)3 on fluorinated crystalline oxides, changing the oxide", "Core levels of the products of the adsorption of ZrCp(NMe2)3 on α-cristobalite SiO₂(101), changing how the surface is ended"], "slab": "The slab was cut from the bulk crystal, with two sheets of tetrahedra. Its lowest layers are held at the bulk's places, and their cut bonds are capped with H. Its top was annealed with the learned potential PET-MAD-S 1.6, and r²SCAN+rVV10 then chose among several forms. Here its cell has 56 O, 32 Si, 31 H, 8 F, Zr, 11 C and 3 N in all, on 1.63 nm², which makes 0.61 of the added species per nm².", "definition": "A binding energy is the energy that takes one electron out of that atom's core shell, with the other electrons relaxed and the nuclei held, as in the main line of an X-ray photoelectron spectrum (XPS). It counts from the clean face's vacuum level, with the substrate's own lines held where they are on the clean face, as spectra are aligned in practice. A measured spectrum counts from the sample's Fermi level, and so lies several eV lower, so it's the distances between the lines here, the substrate's included, that compare with one. A shift is this line less the other, so that a positive one is a higher binding energy. Its initial-state part is the change in the depth of the shell's Kohn–Sham level without a hole, and its final-state part is the rest, which is negative where the hole is better screened. Satellites, multiplets and vibrations are left out.", "method": "Plane-wave PAW DFT in VASP 6.6.1, in r²SCAN, HSE06 and PBEsol, all on that one structure, with a cutoff of 450 eV, real-space projectors, Gaussian smearing of 0.05 eV, the Γ point, and the Coulomb kernel cut off across the vacuum. The PAW files are O, Si_GW, H, F, Zr_sv, C and N_GW. Each energy is the difference of two self-consistent total energies, with and without the hole (ΔSCF). The hole is spherical and has no spin, and the rest of the core is frozen. The runs have no spin. The electron leaves the slab. Our own classical correction turns the thin slab, with a hole in every cell, into a thick solid with one hole. It treats the hole as a charge in a layered dielectric (after Komsa and Pasquarello, Phys. Rev. Lett. 110, 095505, 2013), whose permittivity is the slab's own answer to a field in r²SCAN. With a hole the bands' fillings are held, with few or no empty bands, so VASP's warnings of too few bands and of their order are expected. The energy is minimised until a step gains under 3 meV, or for at most 16 steps (twice, if those still gain over 30), in PBEsol from the ground state's orbitals, and then in each other functional from the last one's. That aims at the state which grows out of the ground state, though where the hole pulls an empty level down, electrons can drift into it. Charges are Bader's, from critic2, and count the hole's own. They're only a rough guide to a shift, since a hole makes its atom's basin swell, and the border between two atoms of one element moves easily. So a species' gain of Bader electrons overstates what the hole draws from the slab, most of all where its atom is bonded to the surface. A bond here is a distance within about 0.4 Å of the sum of two covalent radii.", "scale": "The calculation gives only differences, so each functional is made to match one measured line of each element, which no shift depends on: Zr 3d5/2 at 178.8 eV from the Fermi level in zirconium (as given by the X-Ray Data Booklet), with HSE06 made to match r²SCAN on ZrCl4 gas instead; N 1s at 405.52 eV in NH3 gas (as given by Jana and Herbert, 2023); C 1s at 290.84 eV in CH4 gas (as given by Wang and Chong, 2025); Si 2p3/2 at 107.1 eV in SiH4 gas (our estimate from the 107.3 eV that Ozaki et al., 2016 give for Si 2p, which we take for the doublet's centre); F 1s at 694.31 eV in HF gas (as given by Beach, 1985); O 1s at 539.9 eV in H2O gas (as given by Ozaki et al., 2016). ", "known_errors": "Our lab check was on OH, water and small molecules on oxides, half of them on TiO₂. r²SCAN missed 14 measured shifts between two lines of one element in one sample by 0.30 eV on average, or 11% of their mean size (HSE06 by 0.31 eV and PBEsol by 0.29 eV), and by 1.1 at most, and had the right sign in 14 of the 14 of 0.2 eV or more. It missed 4 distances between lines of unlike elements by 0.34 eV on average, or 0.16% (HSE06 by 0.26 eV and PBEsol by 0.53 eV), and by 0.5 at most. That met our own marks. It had no case like this one, with such a species on this sort of substrate, so these values' errors may be larger. A transition metal's own line in a compound is less sure: r²SCAN missed 6 measured shifts of Ti, Cr, Fe and Co between gases by 0.45 eV on average, or 18% (HSE06 by 0.30 eV). The scale of Zr is set in a metallic crystal, and carries over to other materials less well. On such scales r²SCAN's binding energies of gases were off from measurements by -0.1 to +0.1 eV for Sn, -1.2 to -0.3 eV for Ti, -1.1 to -0.3 eV for Cr, +0.3 to +0.4 eV for Fe and +0.2 to +0.9 eV for Co (at most 0.3%), and no other element was tested. A distance between such a line and another element's has that error too, and shifts between like compounds should be surer. On the molecules by which we chose the PAW files, r²SCAN's shifts differed on average from those of all-electron PySCF, whose whole core relaxes, by 0.05 eV for Zr (2%; 4 molecules; 0.05 eV in the final-state part alone), 0.04 eV for N (1%; 8 molecules; 0.02 eV in the final-state part alone), 0.05 eV for C (1%; 10 molecules; 0.03 eV in the final-state part alone), 0.18 eV for Si (7%; 6 molecules; 0.11 eV in the final-state part alone), 0.03 eV for F (3%; 8 molecules; 0.01 eV in the final-state part alone) and 0.03 eV for O (2%; 8 molecules; 0.05 eV in the final-state part alone). In tests on a few insulators and semiconductors, a line moved by 0.03 eV on average and 0.16 at most with the holes twice as far apart, at the same coverage (21 holes, in PBEsol); by 0.03 eV on average and 0.10 at most with a thicker slab (9 holes, in PBEsol); by 0.01 eV on average and 0.08 at most with a finer k-mesh (15 holes, in PBEsol); by 0.03 eV on average and 0.13 at most with a cutoff of 600 eV and exact projectors (9 holes, in r²SCAN). Between our thin slabs of one compound, the distance of the substrate's own lines from each other varies by up to about 0.4 eV (0.7 in SrTiO₃). No shift of a surface species from a free molecule was checked against measurements, and such a one also has the error of the face's vacuum level. The lines are for this coverage, and include the field of the species in the other cells. In three PBEsol tests outside metals, a quarter of the coverage moved a line by 0.14 to 0.37 eV, or 14 to 27% of the species' change to the vacuum level. A line also depends on its structure: bonds 0.02 Å shorter moved one molecule's Hf 4f by 0.22 eV.", "substrate": {"about": "Its own lines are of a hole on one atom near the clean slab's middle, which is only 4 Å under its outermost atoms, moved by their initial-state shifts to the mean of that element's atoms there.", "binding_energy_eV": {"Si 2p3/2": {"r²SCAN": 109.78, "HSE06": 109.84, "PBEsol": 109.51}, "O 1s": {"r²SCAN": 538.98, "HSE06": 538.97, "PBEsol": 538.93}}, "electronic_permittivity_in_the_slab's_middle_in_r²SCAN": 2.2, "change_of_the_vacuum_level_from_the_clean_face's_in_r²SCAN_eV": -0.8}, "lines": [{"line": "Zr 3d5/2", "atom": "Zr1", "which_is": "Zr in C9H17N2Zr, bonded to 2 N and 5 C, and to F of the surface", "atoms_like_it_with_itself": 1, "bond_lengths_ang": {"N": [2.03, 2.06], "C": [2.51, 2.52, 2.55, 2.55, 2.57], "surface F": [1.98]}, "height_over_the_clean_face's_outermost_heavy_atom_ang": 2.5, "binding_energy_eV": {"r²SCAN": 186.44, "HSE06": 186.4, "PBEsol": 186.14}, "shifts": [{"from": "free ZrCp(NMe2)3's Zr bonded to 3 N and 5 C", "eV": {"r²SCAN": 0.98, "HSE06": 1.0, "PBEsol": 0.95}, "initial-state_part_in_r²SCAN_eV": 1.26, "final-state_part_in_r²SCAN_eV": -0.28}], "in_r²SCAN": {"bader_charge_without_and_with_the_hole_e": [2.35, 2.26], "species'_gain_of_bader_electrons_with_the_hole": 0.13, "correction_for_the_hole's_images_already_included_eV": 2.36}}, {"line": "N 1s", "atom": "N2", "which_is": "N in C2H6N, bonded to 2 C, and to Si of the surface", "atoms_like_it_with_itself": 1, "bond_lengths_ang": {"C": [1.45, 1.46], "surface Si": [1.68]}, "height_over_the_clean_face's_outermost_heavy_atom_ang": -0.2, "binding_energy_eV": {"r²SCAN": 404.55, "HSE06": 404.61, "PBEsol": 404.64}, "shifts": [{"from": "free ZrCp(NMe2)3's N bonded to 2 C and Zr (the mean of 3 such atoms, at 402.79 eV in r²SCAN, which lie from 402.59 to 402.92)", "eV": {"r²SCAN": 1.75, "HSE06": 1.8, "PBEsol": 1.65}, "initial-state_part_in_r²SCAN_eV": 1.72, "final-state_part_in_r²SCAN_eV": 0.03}], "in_r²SCAN": {"bader_charge_without_and_with_the_hole_e": [-1.59, -1.35], "species'_gain_of_bader_electrons_with_the_hole": 0.16, "correction_for_the_hole's_images_already_included_eV": 2.15}}, {"line": "C 1s", "atom": "C3", "which_is": "C in C2H6N, bonded to 3 H and N", "atoms_like_it_with_itself": 2, "bond_lengths_ang": {"H": [1.09, 1.09, 1.1], "N": [1.46]}, "height_over_the_clean_face's_outermost_heavy_atom_ang": 0.8, "binding_energy_eV": {"r²SCAN": 291.24, "HSE06": 291.26, "PBEsol": 291.16}, "shifts": [{"from": "free ZrCp(NMe2)3's C bonded to 3 H and N", "eV": {"r²SCAN": 0.43, "HSE06": 0.46, "PBEsol": 0.36}, "initial-state_part_in_r²SCAN_eV": 0.96, "final-state_part_in_r²SCAN_eV": -0.53}], "in_r²SCAN": {"bader_charge_without_and_with_the_hole_e": [0.38, -0.74], "species'_gain_of_bader_electrons_with_the_hole": 0.09, "range_of_the_like_atoms'_initial-state_shifts_from_this_one_eV": [0.0, 0.24], "correction_for_the_hole's_images_already_included_eV": 2.21}}, {"line": "N 1s", "atom": "N4", "which_is": "N in C9H17N2Zr, bonded to 2 C and Zr", "atoms_like_it_with_itself": 2, "bond_lengths_ang": {"C": [1.44, 1.45], "Zr": [2.06]}, "height_over_the_clean_face's_outermost_heavy_atom_ang": 3.6, "binding_energy_eV": {"r²SCAN": 403.3, "HSE06": 403.35, "PBEsol": 403.47}, "shifts": [{"from": "free ZrCp(NMe2)3's N bonded to 2 C and Zr (the mean of 3 such atoms, at 402.79 eV in r²SCAN, which lie from 402.59 to 402.92)", "eV": {"r²SCAN": 0.51, "HSE06": 0.54, "PBEsol": 0.48}, "initial-state_part_in_r²SCAN_eV": 0.93, "final-state_part_in_r²SCAN_eV": -0.42}], "in_r²SCAN": {"bader_charge_without_and_with_the_hole_e": [-1.31, -1.22], "species'_gain_of_bader_electrons_with_the_hole": 0.09, "range_of_the_like_atoms'_initial-state_shifts_from_this_one_eV": [0.0, 0.25], "correction_for_the_hole's_images_already_included_eV": 2.39}}, {"line": "C 1s", "atom": "C5", "which_is": "C in C9H17N2Zr, bonded to H, 2 C and Zr", "atoms_like_it_with_itself": 5, "bond_lengths_ang": {"H": [1.08], "C": [1.42, 1.42], "Zr": [2.51]}, "height_over_the_clean_face's_outermost_heavy_atom_ang": 3.0, "binding_energy_eV": {"r²SCAN": 290.26, "HSE06": 290.38, "PBEsol": 290.3}, "shifts": [{"from": "free ZrCp(NMe2)3's C bonded to H, 2 C and Zr", "eV": {"r²SCAN": 0.42, "HSE06": 0.44, "PBEsol": 0.4}, "initial-state_part_in_r²SCAN_eV": 0.84, "final-state_part_in_r²SCAN_eV": -0.42}], "in_r²SCAN": {"bader_charge_without_and_with_the_hole_e": [-0.22, -1.28], "species'_gain_of_bader_electrons_with_the_hole": 0.07, "range_of_the_like_atoms'_initial-state_shifts_from_this_one_eV": [-0.13, 0.04], "correction_for_the_hole's_images_already_included_eV": 2.37}}, {"line": "C 1s", "atom": "C6", "which_is": "C in C9H17N2Zr, bonded to 3 H and N", "atoms_like_it_with_itself": 4, "bond_lengths_ang": {"H": [1.09, 1.1, 1.1], "N": [1.44]}, "height_over_the_clean_face's_outermost_heavy_atom_ang": 2.8, "binding_energy_eV": {"r²SCAN": 291.25, "HSE06": 291.27, "PBEsol": 291.21}, "shifts": [{"from": "free ZrCp(NMe2)3's C bonded to 3 H and N", "eV": {"r²SCAN": 0.44, "HSE06": 0.46, "PBEsol": 0.4}, "initial-state_part_in_r²SCAN_eV": 0.87, "final-state_part_in_r²SCAN_eV": -0.43}], "in_r²SCAN": {"bader_charge_without_and_with_the_hole_e": [0.47, -0.72], "species'_gain_of_bader_electrons_with_the_hole": 0.06, "range_of_the_like_atoms'_initial-state_shifts_from_this_one_eV": [-0.05, 0.3], "correction_for_the_hole's_images_already_included_eV": 2.34}}, {"line": "Si 2p3/2", "atom": "Si7", "which_is": "surface Si bonded to 3 O, and to N of the species", "atoms_like_it_with_itself": 1, "bond_lengths_ang": {"O": [1.62, 1.63, 1.64], "species N": [1.68]}, "height_over_the_clean_face's_outermost_heavy_atom_ang": -1.8, "binding_energy_eV": {"r²SCAN": 108.78, "HSE06": 108.84, "PBEsol": 108.54}, "shifts": [{"from": "the substrate's own line", "eV": {"r²SCAN": -1.0, "HSE06": -1.0, "PBEsol": -0.96}, "initial-state_part_in_r²SCAN_eV": -0.73, "final-state_part_in_r²SCAN_eV": -0.27}], "in_r²SCAN": {"bader_charge_without_and_with_the_hole_e": [3.19, 3.38], "correction_for_the_hole's_images_already_included_eV": 2.07}}, {"line": "F 1s", "atom": "F8", "which_is": "surface F bonded to Zr of the species", "atoms_like_it_with_itself": 1, "bond_lengths_ang": {"species Zr": [1.98]}, "height_over_the_clean_face's_outermost_heavy_atom_ang": 0.7, "binding_energy_eV": {"r²SCAN": 689.8, "HSE06": 689.73, "PBEsol": 689.75}, "in_r²SCAN": {"bader_charge_without_and_with_the_hole_e": [-0.75, 0.0], "correction_for_the_hole's_images_already_included_eV": 2.26}}], "agreement_of_the_functionals": {"shifts_whose_sign_they_agree_on": 7, "shifts_whose_sign_they_disagree_on": 0, "their_mean_span": "0.07 eV, or 9% of the shifts' mean size"}, "clean_face's_top_atoms'_binding_energies_in_r²SCAN_eV": ["F bonded to Si, 0.0 Å deep: 693.33", "Si bonded to F and 3 O, 1.4 Å deep: 110.02", "Si bonded to 4 O, 2.4 Å deep: 109.81", "F bonded to Si, 0.5 Å deep: 693.37", "Si bonded to F and 3 O, 1.9 Å deep: 110.06", "Si bonded to 4 O, 2.9 Å deep: 109.77"], "structure": {"about": "In Å, with z along the outward normal. The atoms with lines are numbered, and the rest of the species and the slab's nearest atoms follow.", "cell_ang": [[12.857, 0.0, 0.0], [-2.052, 12.692, 0.0], [0.0, 0.0, 24.0]], "atoms": ["Zr1 0.00 0.00 0.00", "N2 1.85 3.80 -2.65", "C3 2.59 3.01 -1.66", "N4 0.85 1.51 1.10", "C5 -2.44 0.21 0.56", "C6 1.64 -2.82 0.36", "Si7 1.66 3.36 -4.26", "F8 -0.16 0.85 -1.78", "C -1.79 -0.14 1.77", "C -1.30 -1.46 1.63", "C -1.66 -1.93 0.34", "C -2.36 -0.90 -0.32", "H -1.68 0.49 2.63", "H -0.75 -2.01 2.38", "H -1.41 -2.89 -0.08", "H -2.74 -0.93 -1.33", "H -2.91 1.15 0.33", "C 0.12 2.75 1.25", "C 2.02 1.48 1.95", "H -0.25 2.90 2.28", "H 0.74 3.62 0.99", "H -0.75 2.77 0.58", "H 1.76 1.59 3.01", "H 2.72 2.30 1.71", "H 2.55 0.54 1.84", "C 0.95 4.76 -2.03", "H 3.19 3.68 -1.05", "H 1.90 2.46 -1.01", "H 3.26 2.31 -2.15", "H 0.14 4.26 -1.48", "H 1.50 5.40 -1.33", "H 0.50 5.41 -2.78", "C 2.55 -0.90 -0.74", "N 1.45 -1.43 0.04", "H 2.72 -1.48 -1.66", "H 3.49 -0.89 -0.17", "H 2.36 0.14 -1.05", "H 1.72 -3.43 -0.56", "H 2.57 -2.97 0.92", "H 0.82 -3.20 0.95", "O 2.56 2.04 -4.54", "O 0.13 3.03 -4.74", "O 2.16 4.53 -5.30", "F -3.76 -2.42 -2.90", "O -1.22 5.25 -4.52", "F 1.53 7.81 -2.44", "F 5.27 4.57 -2.45", "F 5.32 0.74 -2.91", "F -0.12 -1.86 -2.50", "F -3.84 1.40 -2.45", "O 1.41 -0.28 -3.87", "Si 0.08 -1.18 -3.90", "O -1.24 -0.35 -4.30", "Si 2.38 0.48 -4.90", "F -2.06 7.08 -2.91", "Si 2.93 5.93 -5.34", "Si -1.33 3.67 -4.87", "O 1.91 7.13 -4.93", "Si -2.12 6.56 -4.40", "O 0.43 9.18 -4.31", "Si 1.74 8.35 -3.90"]}, "run_times": ["the ground state of a slab in VASP, in PBEsol and then r²SCAN and then HSE06, with its answer to a field (142 atoms): 1,580 s on 16 vCPUs (AMD EPYC).", "a core hole of a slab in VASP, in PBEsol and then r²SCAN and then HSE06, 8 runs (142 atoms): 874 to 1,210 s each on 16 vCPUs (AMD EPYC, Intel Xeon)."]}